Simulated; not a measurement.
{"formula": "La(H2PO2)3·H2O", "space_group": "P-1", "property": "large polarons", "method": {"name": "r²SCAN+rVV10, by Fröhlich's model and Feynman's solution of it, from the band masses, the Born charges and the vibrations at Γ, with the response to a field in r²SCAN", "program": "dft", "known_error": "In our tests on six simple semiconductors and halides, the electrons' coupling lay within 20% of the value that follows from measurements in five (listed by Devreese, arXiv:cond-mat/0004497) and was half of it in CuCl (whose measured phonon we took from memory), and holes, edges of d or f bands and compounds of Pb, Bi or Po weren't tested."}, "notes": ["Masses are in electron masses, at the polar phonons' energy from each band edge, and α is the Fröhlich coupling. The model leaves out short-range forces, which can trap a carrier whatever its α.", "Here k is in the reciprocal vectors of the cell that is given.", "The remaining notes are on the crystal's structure and ground state.", "The gap in r²SCAN+rVV10 is typically 20 to 30% too narrow, by our tests."], "caution": "Some of these results are doubtful; see the notes after them.", "values": {"electron_frohlich_coupling": 5.79, "electron_polaron_binding_meV": null, "electron_polaron_mass_m_e": null, "hole_frohlich_coupling": 15.0, "hole_polaron_binding_meV": null, "hole_polaron_mass_m_e": null, "mean_longitudinal_polar_phonon_meV": 47}, "structure": {"cell": {"a": 7.145, "b": 7.957, "c": 8.731, "alpha": 109.88, "beta": 98.14, "gamma": 105.62}, "sites": [["La", "2i", 0.1554, 0.3156, 0.3743], ["H", "2i", 0.0575, 0.354, 0.8759], ["H", "2i", 0.1758, 0.9964, 0.5497], ["H", "2i", 0.1905, 0.792, 0.4672], ["H", "2i", 0.2276, 0.1691, 0.9146], ["H", "2i", 0.3537, 0.6525, 0.9204], ["H", "2i", 0.3702, 0.8848, 0.8314], ["H", "2i", 0.4486, 0.5672, 0.1255], ["H", "2i", 0.4529, 0.8622, 0.2522], ["P", "2i", 0.0345, 0.187, 0.9064], ["P", "2i", 0.3509, 0.6914, 0.7744], ["P", "2i", 0.4668, 0.7039, 0.2859], ["O", "2i", -0.0075, 0.221, 0.0774], ["O", "2i", 0.1353, 0.8692, 0.5502], ["O", "2i", 0.1167, 0.9783, 0.2432], ["O", "2i", 0.1485, 0.5703, 0.6482], ["O", "2i", 0.2865, 0.6322, 0.3477], ["O", "2i", 0.3252, 0.2419, 0.6037], ["O", "2i", 0.4712, 0.3391, 0.291]], "relaxed_in": "r²SCAN+rVV10", "starting_structure": "a calculated one from the Materials Project"}, "ground_state": {"method": "r²SCAN+rVV10", "program": "dft", "energy_above_hull_meV_per_atom": 54, "magnetic_order": "none"}, "notes_on_the_results": {"notes": ["ε∞ is 2.68 and ε₀ is 5.94, and 1/ε∞ − 1/ε₀, as a mean over directions, is 0.203. The longitudinal polar modes that screen most lie between 19 and 151 meV. One mean stands for them only roughly.", "Electrons, at Γ: the conductivity mass is 2.3, and α uses ⟨√m⟩² = 2.4. Summed over the polar modes, α is 5.79, and with a mean phonon of 47 meV the length √(ħ/2mω) is 5.8 Å. The polaron is bound by 304 meV, and its mass is 15. The polaron's binding and mass count as no value, since so strongly coupled a carrier may well trap itself and hop, which a large polaron's model doesn't describe.", "Holes, at a point near k = (0.15, −0.29, 0.06): the conductivity mass is 15, and α uses ⟨√m⟩² = 16. Summed over the polar modes, α is 14.96, and with a mean phonon of 47 meV the length √(ħ/2mω) is 2.3 Å. The polaron is bound by 1260 meV, and its mass is 13000. The polaron's binding and mass count as no value, since so strongly coupled a carrier may well trap itself and hop, which a large polaron's model doesn't describe."]}, "run_times": {"this_property": ["r²SCAN+rVV10 finite-difference Γ-point phonons with their ground state (38 atoms, 36 k-points): 25 min on 16 vCPUs (Intel Xeon).", "r²SCAN DFPT permittivity and Born charges with their ground state (38 atoms, 36 k-points, further k-points of its own for the field's response): 29 s on 16 vCPUs (Intel Xeon).", "r²SCAN+rVV10 single point with band energies, 6 runs (38 atoms, 36 k-points): from 9 s (bands at 1 k-point) to 65 s (bands at 393 k-points) on 16 vCPUs (Intel Xeon), summing to 2.4 min.", "Together these used 7.5 vCPU-hours."]}}